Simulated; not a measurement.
{"formula": "LiBa2AlSi2", "space_group": "Ibam", "property": "optical response and colour of a metal", "method": {"name": "r²SCAN", "program": "dft", "known_error": "In our tests on 21 metals, its reflectance near 633 nm missed the measured one by 4 percentage points in the median, but by 19 to 28 in copper, TiN and AuAl₂, and in an earlier test by 38 in VN."}, "notes": ["The spectrum is that of independent particles, without local fields or spin–orbit coupling. The free electrons' damping isn't calculated, but taken as 0.1 eV. The transitions between bands are smeared by 0.1 eV, and their lifetimes, which would smooth peaks and dips, are left out.", "A reflectance is a flat surface's at normal incidence, and the colour is that of its mirror reflection in daylight. They and ε are means over polarisations. The film is free-standing and has that mean ε, and the sunlight is AM1.5G. The sphere is far smaller than the wavelength, and a value for a range is a mean over photon energy. The dip is the lowest clear local minimum from 390 to 750 nm, and its place is only rough."], "caution": "Some of these results are doubtful; see the notes after them.", "values": {"unscreened_plasma_energy_of_free_electrons_eV": null, "polarisation_of_plasmon_and_onset": "none, as they are those of the mean ε", "lowest_plasmon_eV": null, "interband_onset_eV": null, "reflectance_percent": {"450 nm": 48, "550 nm": 46, "633 nm": 45, "650 nm": 45}, "permittivity_at_633_nm": {"ε1": 14, "ε2": 16}, "dip_in_reflectance": {"wavelength_nm": 400, "reflectance_percent": 43}, "interband_ε2": {"0.5 eV": 7.1, "0.75 eV": 5.8, "1 eV": 5.9, "1.25 eV": 7.9, "1.5 eV": 10, "2 eV": 16, "3 eV": 14, "5 eV": 5.9}, "colour_CIELAB": {"L*": 74, "a*": -1, "b*": -1, "C*": 2}, "sunlight_absorbed_by_an_opaque_piece_percent": 57, "daylight_through_a_10_nm_film_percent": 25, "width_of_hyperbolic_range_eV": 0.0, "absorption_of_a_small_sphere_in_water_um2_per_um3": {"400 to 700 nm": 11, "700 to 1350 nm": 2.6}, "mean_interband_ε2_from_800_to_2500_nm": 7.2}, "structure": {"cell": {"a": 6.514, "b": 15.207, "c": 6.445}, "sites": [["Li", "4a", 0, 0, 0.25], ["Ba", "8j", 0.2391, 0.1616, 0], ["Al", "4b", 0.5, 0, 0.25], ["Si", "8j", 0.2288, 0.4062, 0]], "relaxed_in": "r²SCAN", "starting_structure": "a calculated one from the Alexandria database"}, "ground_state": {"method": "r²SCAN", "program": "dft", "energy_above_hull_meV_per_atom": 0, "magnetic_order": "none"}, "notes_on_the_results": {"notes": ["In this method it is a semimetal, whose few free carriers depend on how the Fermi level is smeared. Their plasma energy comes out about 1.0 eV (1.1 along a, 0.6 along b and 1.2 along c), which is too rough to count as a value, and the plasmon gets none either.", "Up to 8 eV, the mean ε₂ of the transitions between bands has local peaks of 18 at 2.6 eV and 15 at 3.6 eV. It is already over 1 at 0.3 eV, the lowest energy that is looked at, so no onset is given.", "At 633 nm, depending on the polarisation, it reflects 50% along a, 42% along b and 43% along c, a contrast of 9 points by the unrounded values.", "The absorption of a small sphere of it in water has no strong, clear peak between 0.5 and 5 eV, but rises to 91 μm² per μm³ by 5 eV. The sphere's plasmon needs ε₁ near −3.5 and a small ε₂.", "From 3.30 eV to 3.70 eV, ε₁ is negative for one polarisation and positive for another. But to count as hyperbolic it has to be larger in size than ε₂ in both, and no such range is 0.05 eV wide. Within that stretch it comes nearest at 3.57 eV, where ε is 1.5 + 14i along a, 1.9 + 18i along b and −1.6 + 14i along c."]}, "run_times": {"this_property": ["r²SCAN single point with independent-particle optics (12 atoms, 200 k-points, 100-point k-mesh for the optics, 143 bands, k·p interpolation between the k-points): 2.2 min on 4 vCPUs (Intel Xeon)."]}}